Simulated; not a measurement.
{"formula": "Rb4CdPu3O12", "space_group": "Im-3m", "property": "altermagnetism and spin splitting", "method": {"name": "r²SCAN+U (U = 1 eV on Pu)", "program": "dft", "known_error": "Its classing of a given order agreed with a second analysis for all 137 antiferromagnets in our tests, so it is as sure as the calculated order and structure."}, "notes": ["These values belong to the calculated collinear order, which may well not be the real one, and another order would have others.", "The values leave out spin–orbit coupling.", "The remaining notes are on the crystal's structure and ground state.", "The moments on plutonium are the spins alone, without the orbital moment, which opposes the spin and is usually as large or larger. The real moments on plutonium, and their order, may be quite different, or they may vanish.", "With spin–orbit coupling a gap in r²SCAN+U is usually too narrow, so it needn't be nearer the real one than the gap without.", "r²SCAN+U can choose the wrong magnetic order, or give one to a crystal that really has none."], "caution": "The crystal's structure or ground state is in some doubt; see the notes after the results.", "values": {"is_altermagnet": false, "largest_spin_moment_within_a_sphere_μB": 2.0}, "structure": {"cell": {"a": 8.583}, "sites": [["Rb", "8c", 0.25, 0.25, 0.25], ["Cd", "2a", 0, 0, 0], ["Pu", "6b", 0, 0.5, 0.5], ["O", "12d", 0.25, 0, 0.5], ["O", "12e", 0.2744, 0, 0]], "relaxed_in": "r²SCAN+U (U = 1 eV on Pu)", "starting_structure": "a calculated one from the Alexandria database"}, "ground_state": {"method": "r²SCAN+U", "program": "dft", "energy_above_hull_meV_per_atom": 20, "magnetic_order": "antiferromagnetic"}, "notes_on_the_results": {"notes": ["In the calculated order, spins are opposed in 1/3 of the Pu–Pu pairs at 4.29 Å and in 2/3 at 6.07 Å. The real crystal's pattern can be another.", "It isn't an altermagnet, since a translation takes one spin's atoms to the other's, which makes the two spins' bands the same at every k-point. None of the orders that were searched is one.", "The remaining notes are on the crystal's structure and ground state.", "An order of the f orbitals shifts atoms by up to 0.10 Å, which is averaged out in the structure that is given.", "The ground state's band edges weren't searched for again with spin–orbit coupling, so its gap with that may be too wide."]}}